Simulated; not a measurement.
{"formula": "CaY2Se4", "space_group": "Imma", "property": "refractive index and optical absorption", "method": {"name": "r²SCAN+rVV10 by independent particles, moved to HSE06's gap, without excitons, local fields, phonons or spin–orbit coupling", "program": "dft", "known_error": "In our tests on 54 crystals with direct gaps over 1.2 eV, it missed the refractive index measured below the gap by 3% on average, while Abbe numbers were about a quarter too high, and absorption near the edge was often only half the measured."}, "notes": ["The onsets share the error of HSE06's gap. In our tests on 150 semiconductors to which it gave 1 to 4 eV, HSE06 missed the measured gap by 0.3 eV on average, and was up to about 1 eV too narrow in ionic ones.", "The remaining notes are on the crystal's structure and ground state.", "The gap in r²SCAN+rVV10 is typically 20 to 30% too narrow, by our tests."], "caution": "Some of these results are doubtful; see the notes after them.", "structure": {"cell": {"a": 8.254, "b": 8.269, "c": 11.444}, "sites": [["Ca", "4a", 0, 0, 0], ["Y", "4b", 0, 0, 0.5], ["Y", "4c", 0.25, 0.25, 0.25], ["Se", "8h", 0, 0.0113, 0.2534], ["Se", "8i", 0.2434, 0.25, 0.5011]], "relaxed_in": "r²SCAN+rVV10", "starting_structure": "a calculated one from the Alexandria database"}, "values": {"refractive_index_at_long_wavelengths": 2.44, "electronic_permittivity": 5.94, "refractive_index_at_589_nm": 2.63, "refractive_index_at_589_nm_by_polarisation": {"along a": 2.63, "along b": 2.59, "along c": 2.68}, "birefringence_at_long_wavelengths": 0.058, "birefringence_at_589_nm": 0.087, "abbe_number": null, "onset_of_direct_absorption_at_1_per_μm_eV": 2.96, "onset_above_band_gap_eV": 1.09, "onset_of_direct_absorption_at_10_per_μm_eV": 3.25, "direct_absorption_at_589_nm_per_μm": 0.091, "efficiency_of_an_ideal_solar_cell_0.5_μm_thick_by_direct_absorption_percent": 6.0}, "ground_state": {"method": "r²SCAN+rVV10", "program": "dft", "energy_above_hull_meV_per_atom": 18, "magnetic_order": "none"}, "notes_on_the_results": {"notes": ["Every transition is moved up by 0.46 eV, which makes the least direct gap 1.87 eV, as in HSE06. That is also its band gap.", "The transition across r²SCAN+rVV10's least direct gap, at Γ, is forbidden or nearly so: its Kane energy 2|p|²/m is under 0.01 eV. The first transition at that point whose mean Kane energy is 1 eV or more lies 1.14 eV higher.", "Direct absorption that is under 1 per μm, but can still matter in a thick piece, begins at the least direct gap of 1.87 eV.", "Some polarisation reaches 1 per μm at 2.94 eV, and at 3.07 eV all of them do, a spread of 0.12 eV. By axis, it is first reached at 3.07 eV along a, 3.03 eV along b and 2.94 eV along c.", "Up to 9 eV, the mean ε₂, smoothed, has peaks of 7.5 at 4.1 eV and 8.8 at 6.5 eV.", "Light of 589 nm lies above the direct gap, so the index there is the real part of a complex one, which we haven't tested and which can change fast with the wavelength. The mean index rises by 0.1838 from 656 to 486 nm, for an Abbe number of 8.9, which doesn't count, since the crystal absorbs at or near those wavelengths.", "Sunlight (AM1.5G) offers 17.8 mA/cm² above the band gap of 1.87 eV, of which a film 500 nm thick on a mirror, with no reflection at its front, absorbs 4.3. With only the radiative loss of a perfect absorber with that gap, a film's efficiency would be 6.0%.", "Spin–orbit coupling, which is left out, narrows the band gap by 0.10 eV, and may move the onsets by as much.", "The remaining notes are on the crystal's structure and ground state.", "The crystal lies 18 meV per atom above another structure of this formula, one built by analogy with a form of CaY₂S₄, in space group Pnma."]}, "run_times": {"this_property": ["HSE06 single point with band energies (14 atoms, 48 k-points, bands at 1 k-point): 43 s on 16 vCPUs (AMD EPYC).", "r²SCAN+rVV10 single point with independent-particle optics, 2 runs (14 atoms, 48 k-points): 45 s (1 k-point for the optics, 52 empty bands) and 7.0 min (100 empty bands) on 4 vCPUs (AMD EPYC).", "Together these used 43 vCPU-minutes."]}}